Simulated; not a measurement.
{"formula": "Pb2ZrTiO6", "space_group": "P4mm", "property": "point defect", "of": {"defect": "Nb on Ti's site"}, "method": {"name": "r²SCAN supercell at one k-point, searched from several starting structures in PBEsol, relaxed in VASP, given its energies by single points in our DFT code, corrected for its size, and set against HSE06's band edges", "program": "VASP 6.6.1 for the supercells' structures, with our DFT code for their energies, our DFT code for the band edges and the permittivity, and pydefect 0.10.1 for the correction", "known_error": "Twenty donors' levels were 0.15 eV from measured ones on average, but the seven deeper than 0.1 eV were 0.4 off and the worst 1.4; formation energies were 0.5 eV off for Schottky and Frenkel pairs, nearly all in halides, and a like calculation of neutral oxygen vacancies was 0.8 eV off. All those tests but the oxygen vacancies' had VASP's energies for the supercells, and not our DFT code's. The cells weren't relaxed again in our DFT code, which would usually change the energies only slightly."}, "notes": ["Charges from +1 to −1 were calculated, in a supercell of 80 atoms whose images lie 11.3 Å apart. There, at one mean-value k-point, away from Γ, VASP relaxed eight defect structures with PBEsol, and then, with r²SCAN, the best at each charge that the defect held. A relaxation stops, often at its first step in the second functional, once it is predicted to gain under 4 meV more in the first or 8 meV in the second, and that gain is counted. One that runs out of steps may have up to 50 meV left. The size correction (after Kumagai and Oba) uses a static permittivity of 20 to 161 by axis.", "Only the nearest neighbours are listed, so longer bonds may be left out. In such a compound of Pb and Ti, HSE06's gap may be too wide as well as too narrow, and the levels' depths err with it. The edges' error also passes into the formation energies of charged states, and of those with a shallow or localised carrier.", "The remaining notes are on the crystal's structure and ground state.", "The gap in r²SCAN is typically 20 to 30% too narrow, by our tests.", "With spin–orbit coupling a gap in r²SCAN is usually too narrow, so it needn't be nearer the real one than the gap without."], "caution": "Some of these results are doubtful; see the notes after them.", "structure": {"cell": {"a": 5.646, "c": 4.324}, "sites": [["Pb", "2c", 0.5, 0, 0], ["Zr", "1a", 0, 0, 0.4384], ["Ti", "1b", 0.5, 0.5, 0.4486], ["O", "1a", 0, 0, 0.8948], ["O", "1b", 0.5, 0.5, 0.8516], ["O", "4d", 0.2584, 0.2584, 0.3537]], "relaxed_in": "r²SCAN", "starting_structure": "a calculated one from the Materials Project"}, "values": {"host_band_gap_eV": 3.47, "stable_charges": [1], "further_charges_may_be_stable": true, "transition_levels": [], "formation_energy_with_fermi_level_at_valence_band_top_eV": {"+1": -2.12}, "formation_energy_with_fermi_level_in_mid_gap_eV": -0.39, "growth_for_these_energies": {"favours_the_defect": "most", "chemical_potentials_from_elements_at_0_K_eV": {"Nb": -4.46, "Ti": -5.23}, "in_equilibrium_with": ["the phases into which the crystal would decompose, in its place", "elemental Pb", "solid PbO from the Materials Project", "solid ZrO₂ from the Materials Project", "solid Pb₁₄Nb₁₀O₃₉ from the Materials Project"]}}, "ground_state": {"method": "r²SCAN", "program": "our DFT code", "energy_above_hull_meV_per_atom": 21, "magnetic_order": "none"}, "notes_on_the_results": {"notes": ["Aligned by the mean electrostatic potential, HSE06's valence-band top lies 0.41 eV below r²SCAN's, and its conduction-band bottom 0.27 eV above r²SCAN's, whose gap is 2.79 eV with the supercell's settings. These values leave out spin–orbit coupling, which narrows the ground state's gap by 0.18 eV. Unless it is said below, a deep level stays put while those edges move, so its depth changes by that edge's shift.", "The formation energies and levels are from single points in our DFT code with r²SCAN, at the same k-point, on the structures that VASP relaxed: the perfect cell's and the defect's at a charge of +1, and also as the trapped electron distorts it. The elements' energies are our DFT code's too, as the chemical potentials are. The structures, the spins, the orbitals that decide which states count and the relaxation that follows a capture are VASP's. So are r²SCAN's own gap and band edges above, and the energy by which the perfect crystal traps a carrier, which therefore compares only roughly with the energies here.", "It isn't known whether the defect can turn negative.", "At a charge of +1, it has 5 O at 1.84 to 2.00 Å, where Ti had 5 O at 1.74 to 1.97 Å. At a charge of 0 the defect has the localised electron. 73% of its orbital is on one Nb. The Nb's 6 bonds to O, of 1.84 to 2.38 Å, lengthen by between 0.00 and 0.13 Å.", "These energies put the crystal 21 meV per atom above its competing phases of other formulas, which is within the functional's error, so it is taken as level with them, which narrows the chemical potentials' range or fixes them.", "The following capture's numbers are only for information, and aren't settled, since the energy of one of its two charges isn't. At a charge of 0 the defect can capture a hole from the valence-band top, which frees 3.16 eV. The atoms then move, by 2.6 amu^½ Å in mass-weighted distance, and give 0.73 eV to phonons, so the emission peaks at 2.43 eV. Of that relaxation, 0.31 eV is the correction for the cell's size, mostly for the ions' polarisation beyond it. The motion and its forces are only those within the cell. By the forces that set off that motion, the phonons' mean energy is 82 meV, and so the Huang–Rhys factor is 9.0. That makes the band 0.58 eV wide at half its height in the cold, and 0.60 eV at 300 K. The two states' parabolas cross 2.0 eV up, which is the classical barrier to capture without light. Any error in HSE06's gap passes into these energies.", "Where Nb has a partly filled d or f shell, its levels are less sure, since r²SCAN misplaces such a shell. At a charge of −1 the extra electrons spread widely from each of the search's usual starting structures that settled in PBEsol, whose conduction band lies too low. So four distorted starting structures were relaxed again at a k-point where that band lies 0.41 eV higher. None gave a settled structure with those electrons localised in the gap. A DX centre isn't ruled out.", "An electron traps itself beside it by 0.44 eV, and in the perfect crystal by 0.32 eV, both by VASP, so the defect hardly binds it, and the energy and levels at a charge of 0 aren't counted.", "These numbers aren't settled, and are only for information. With the Fermi level at the valence-band top, the formation energy came out at 1.04 eV at a charge of 0. A localised carrier's energy is from an orbital of the distorted cell without it, and moves with its band edge from r²SCAN to HSE06. Counted from the valence-band top, the runs put the level (+1/0) at 3.16 eV.", "O₂ is taken as no richer than at 1000 K and 1 bar, and all else is at 0 K. With the Fermi level less than 2.12 eV above the valence-band top its energy is below zero, so it would form until it had pushed the Fermi level back."]}, "run_times": {"this_property": ["Our DFT code, r²SCAN single point, 4 runs: from 4 s (10 atoms, 72 k-points) to 67 s (80 atoms, 1 k-point, charged cell) on 4 vCPUs, summing to 2.3 min.", "Our DFT code, HSE06 single point with band energies (10 atoms, 64 k-points, bands at 2 k-points): 24 s on 16 vCPUs (Intel Xeon 6975P-C).", "Our DFT code, r²SCAN single point with band energies, 2 runs (10 atoms, 175 k-points): 6 s (bands at 4 k-points) and 25 s (bands at 18 k-points) on 4 vCPUs.", "Our DFT code, r²SCAN DFPT Γ-point phonons, permittivity and Born charges with their ground state (10 atoms, 72 k-points, further k-points of its own for the field's response): 61 s on 4 vCPUs (Intel Xeon 6975P-C).", "Our DFT code, r²SCAN DFPT Γ-point phonons with their ground state (10 atoms, 250 k-points): 62 s on 4 vCPUs (Intel Xeon 6975P-C).", "pydefect, finite-size charge corrections, 16 runs: 2 to 8 s each on 4 vCPUs, summing to 50 s.", "Its runs, timed or not, include those on the perfect crystal, and any on an element, but not those behind its hull of competing phases."]}}